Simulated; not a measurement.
{"formula": "Ti5Al", "space_group": "P-62m", "property": "plasma frequency and Fermi velocity", "method": {"name": "r²SCAN", "program": "The DFT code and BoltzTraP2 26.3.1", "known_error": "In our tests on 28 metals, its plasma frequencies missed the measured ones by 13% in the median and were mostly too high, most of all in the magnets Fe and FeSn, at 1.7 and 2.6 times the measured."}, "notes": ["BoltzTraP2 interpolated the bands from 407 irreducible k-points. The sums over the Fermi surface are at 300 K, without spin–orbit coupling. The plasma frequency is Drude's, unscreened. All electrons are taken to have one mean free path λ, which isn't calculated. Correlations that make electrons heavier are left out."], "structure": {"cell": {"a": 5.027, "c": 4.632}, "sites": [["Ti", "2c", "1/3", "2/3", 0], ["Ti", "3g", 0.3202, 0, 0.5], ["Al", "1a", 0, 0, 0]], "relaxed_in": "r²SCAN", "starting_structure": "a calculated one from the Open Quantum Materials Database"}, "values": {"plasma_frequency_eV": 2.78, "rms_fermi_velocity_1e5_m_per_s": 2.62, "resistivity_times_mean_free_path_1e-16_ohm_m2": 17.1, "lowest_plasma_frequency_eV": 2.61, "highest_plasma_frequency_eV": 3.1, "resistivity_times_mean_free_path_along_best_axis_1e-16_ohm_m2": 14.3, "resistivity_times_mean_free_path_along_worst_axis_1e-16_ohm_m2": 18.8}, "ground_state": {"method": "r²SCAN", "program": "dft", "energy_above_hull_meV_per_atom": 38, "magnetic_order": "none"}, "notes_on_the_results": {"notes": ["The plasma frequency is 2.61 eV in the ab plane and 3.10 along c, with a root mean square of 2.78. On their own k-mesh, these sums have 0.73 states per eV and atom at the Fermi level.", "The resistivity times λ is 18.8 × 10⁻¹⁶ Ω m² in the ab plane and 14.3 along c, with a harmonic mean of 17.1."]}, "run_times": {"this_property": ["r²SCAN single point with band energies, 4 runs (6 atoms, 576 k-points): from 13 s (bands at 72 k-points) to 42 s (bands at 320 k-points) on 4 vCPUs, summing to 92 s.", "r²SCAN single point with band energies (6 atoms, 576 k-points, bands at 407 k-points): 8 s on 16 vCPUs (AMD EPYC).", "BoltzTraP2, band interpolation and Boltzmann transport, 3 runs (6 atoms, 6 bands): from 5 s (72 irreducible k-points) to 7 s (407 irreducible k-points) on 4 vCPUs (AMD EPYC), summing to 18 s.", "Together these used 9.5 vCPU-minutes."]}}